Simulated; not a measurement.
{"formula": "Pb2MgO5", "space_group": "Cmcm", "property": "refractive index and optical absorption", "method": {"name": "r²SCAN by independent particles, moved to HSE06's gap, without excitons, local fields, phonons or spin–orbit coupling", "program": "dft", "known_error": "In our tests on 54 crystals with direct gaps over 1.2 eV, it missed the refractive index measured below the gap by 3% on average, while Abbe numbers were about a quarter too high, and absorption near the edge was often only half the measured."}, "notes": ["If p, d or f levels of Pb form a band edge, spin–orbit coupling mixes them, which can brighten a weak or forbidden transition, though not one that parity forbids, and can shrink the spread between polarisations.", "The onsets share the error of HSE06's gap. In our tests on 150 semiconductors to which it gave 1 to 4 eV, HSE06 missed the measured gap by 0.3 eV on average, and was up to about 1 eV too narrow in ionic ones."], "caution": "Some of these results are doubtful; see the notes after them.", "structure": {"cell": {"a": 4.118, "b": 10.811, "c": 10.458}, "sites": [["Pb", "8f", 0, 0.1353, 0.0693], ["Mg", "4c", 0, 0.8115, 0.25], ["O", "4c", 0, 0.2379, 0.25], ["O", "8f", 0, 0.054, 0.6178], ["O", "8f", 0, 0.3005, 0.575]], "relaxed_in": "r²SCAN", "starting_structure": "a calculated one, made by putting other elements into a structure from the Materials Project or the Crystallography Open Database and relaxing it with the learned potential PET-OMat"}, "values": {"refractive_index_at_long_wavelengths": 2.17, "electronic_permittivity": 4.72, "refractive_index_at_589_nm": 2.47, "refractive_index_at_589_nm_by_polarisation": {"along a": 2.48, "along b": 2.43, "along c": 2.51}, "birefringence_at_long_wavelengths": 0.09, "birefringence_at_589_nm": 0.084, "abbe_number": null, "onset_of_direct_absorption_at_1_per_μm_eV": 2.12, "onset_above_band_gap_eV": 0.67, "onset_of_direct_absorption_at_10_per_μm_eV": 2.68, "direct_absorption_at_589_nm_per_μm": 0.79, "efficiency_of_an_ideal_solar_cell_0.5_μm_thick_by_direct_absorption_percent": 14.1}, "ground_state": {"method": "r²SCAN", "program": "dft", "energy_above_hull_meV_per_atom": 48, "magnetic_order": "none"}, "notes_on_the_results": {"notes": ["Every transition is moved up by 0.74 eV, which makes the least direct gap 1.76 eV, as in HSE06. The band gap in HSE06 is 1.44 eV, and without phonons nothing is absorbed between the two.", "The transition across r²SCAN's least direct gap, at Γ, is weak: its Kane energy 2|p|²/m is 0.11 eV, as a mean over polarisations (0.00 along a, 0.00 along b and 0.33 along c). That is summed over the 2 transitions within about 0.03 eV of the lowest. The first transition at that point whose mean Kane energy is 1 eV or more lies 0.34 eV higher.", "Direct absorption that is under 1 per μm, but can still matter in a thick piece, begins at the least direct gap of 1.76 eV.", "Some polarisation reaches 1 per μm at 2.10 eV, and at 2.22 eV all of them do, a spread of 0.12 eV. By axis, it is first reached at 2.10 eV along a, 2.22 eV along b and 2.15 eV along c.", "Up to 9 eV, the mean ε₂, smoothed by 0.1 eV, has peaks of 3.7 at 4.6 eV and 4.0 at 8.7 eV.", "Light of 589 nm lies above the direct gap, so the index there is the real part of a complex one, which we haven't tested and which can change fast with the wavelength. The mean index rises by 0.1266 from 656 to 486 nm, for an Abbe number of 11.7, which doesn't count, since the crystal absorbs at or near those wavelengths.", "Sunlight (AM1.5G) offers 31.1 mA/cm² above the band gap of 1.44 eV, of which a film 500 nm thick on a mirror, with no reflection at its front, absorbs 13.6 by direct transitions. With only the radiative loss of a perfect absorber with that gap, a film's efficiency would be 14.1%. With so indirect a gap a real film also absorbs with a phonon's help, as silicon does, and could be far more efficient.", "The remaining notes are on the crystal's structure and ground state.", "At its size, the gap in r²SCAN is typically 20 to 40% too narrow, by our tests, and can be under half the real one."]}, "run_times": {"this_property": ["HSE06 single point with band energies (16 atoms, 96 k-points, bands at 2 k-points): 20 s on 16 vCPUs (AMD EPYC).", "r²SCAN single point with independent-particle optics (16 atoms, 180 k-points, 90-point k-mesh for the optics, 118 bands, k·p interpolation between the k-points): 1.9 min on 4 vCPUs (Intel Xeon).", "r²SCAN single point with independent-particle optics (16 atoms, 180 k-points, 1 k-point for the optics, 22 empty bands): 44 s on 4 vCPUs (Intel Xeon).", "Together these used 16 vCPU-minutes."]}}